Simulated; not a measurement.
{"formula": "ScAsS", "space_group": "Pnma", "property": "surface energy and band edges", "of": {"face": "(1 0 2)", "terminations": ["As, with As at 0.45 Å beneath it as cut", "S, with AsS at 0.85 Å beneath it as cut"]}, "method": {"name": "r²SCAN on a slab", "program": "dft"}, "notes": ["The cut breaks 10.2 Sc–As (2.88 to 2.99 Å) and 6.8 Sc–S (2.60 Å) bonds per nm², for the two new faces together.", "The slab's two sides differ, so its energy and stress are their means, and any pair of numbers is in the order of the terminations.", "The slab is bare and stoichiometric. A learned potential (PET-OMat) chose its cut."], "caution": "Some of these results are doubtful; see the notes after them.", "values": {"mean_surface_energy_J_per_m2": null, "ionisation_energy_eV": null, "electron_affinity_eV": null}, "structure": {"cell": {"a": 6.618, "b": 3.506, "c": 10.214}, "sites": [["Sc", "4c", 0.2409, 0.25, 0.1898], ["As", "4c", 0.38, 0.25, 0.468], ["S", "4c", 0.4657, 0.25, 0.8218]], "relaxed_in": "r²SCAN", "starting_structure": "a calculated one from the Alexandria database", "slab": {"atoms": 60, "thickness_A": 20.2, "surface_cell": {"a": 3.51, "b": 16.72, "gamma": 90.0}}}, "ground_state": {"method": "r²SCAN", "program": "dft", "energy_above_hull_meV_per_atom": 111, "magnetic_order": "none"}, "notes_on_the_results": {"notes": ["As cut, the slab seems to have an electric field inside, from a polar cut or from charge that passes between its sides, and it wasn't relaxed. Another termination of this face needn't have one. Such a field tilts a slab's levels, and makes its energy depend on its thickness. So its figures are unreliable, and none is given as a value.", "The remaining notes are on the crystal's structure and ground state.", "In r²SCAN, a gap as narrow as this crystal's is often half the real one, or less."], "on_the_method": {"known_error": "None applies, since it gives no value."}}, "run_times": {"this_property": ["The learned potential PET-OMat, first guess at the structure, which DFT may not use (12 atoms): 9 s on 4 vCPUs (AMD EPYC).", "The learned potential PET-OMat, screening and relaxations of candidate slabs, 3 runs (at most 128 atoms): from 66 s (1 face) to 4.0 min (14 faces) on 16 vCPUs, summing to 7.1 min.", "r²SCAN single point, 14 runs: from 10 s (24 atoms, 24 k-points, cell with vacuum) to 5.0 min (60 atoms, 64 k-points, cell with vacuum) on 16 vCPUs, summing to 19 min.", "r²SCAN single point, 6 runs: from 9 s (12 atoms, 160 k-points) to 69 s (24 atoms, 10 k-points, cell with vacuum) on 4 vCPUs, summing to 4.1 min.", "r²SCAN relaxation in a fixed cell, 7 runs (cell with vacuum): from 13 s (24 atoms, 28 k-points, 5 steps) to 95 s (60 atoms, 33 k-points, 6 steps) on 16 vCPUs, summing to 4.4 min.", "r²SCAN single point with band energies, 2 runs (36 atoms, cell with vacuum): 32 s (24 k-points, bands at 23 k-points) and 50 s (40 k-points, bands at 28 k-points) on 16 vCPUs (AMD EPYC).", "r²SCAN single point with band energies (12 atoms, 72 k-points, bands at 1 k-point): 6 s on 4 vCPUs (AMD EPYC).", "HSE06 single point with band energies, 2 runs (12 atoms, 72 k-points): 29 s (bands at 4 k-points) and 38 s (bands at 1 k-point) on 16 vCPUs.", "HSE06 single point, 3 runs (cell with vacuum): from 29 s (24 atoms, 15 k-points) to 1.9 min (36 atoms, 12 k-points) on 16 vCPUs (AMD EPYC), summing to 3.1 min.", "Together these used 9.9 vCPU-hours.", "These runs were for 6 cuts of its faces together."]}}